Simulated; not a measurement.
{"formula": "Mn2HfTe4", "space_group": "C2/m", "property": "band gap", "method": {"name": "HSE06, without phonons or spin–orbit coupling", "program": "dft", "known_error": "In our tests on eight chalcogenides of divalent manganese, HSE06 missed the measured gap by 0.3 eV on average, and was about 1 eV too narrow in the one oxide."}, "notes": ["Spin–orbit coupling, which is left out, may narrow or close this gap.", "In our tests on 257 tellurides, it took 0.2 eV off the gap in the median, and up to 0.6.", "HSE06 can hold up moments and open a false gap in a compound that is really a metal, as many with one d electron or a mixed valence are.", "HSE06 with spin–orbit coupling isn't set up here for magnets.", "Coordinates of k are in the reciprocal axes of the conventional cell.", "The remaining notes are on the crystal's structure and ground state.", "r²SCAN+rVV10 can choose the wrong magnetic order, or give one to a crystal that really has none."], "caution": "The crystal's structure or ground state is in some doubt; see the notes after the results.", "structure": {"cell": {"a": 14.622, "b": 4.045, "c": 7.173, "beta": 117.59}, "sites": [["Mn", "4i", 0.2598, 0, 0.3059], ["Hf", "2a", 0, 0, 0], ["Te", "4i", 0.1124, 0, 0.4475], ["Te", "4i", 0.3654, 0, 0.0301]], "relaxed_in": "r²SCAN+rVV10", "starting_structure": "a calculated one from the Alexandria database"}, "values": {"band_gap_eV": 0.33, "gap_type": "indirect", "valence_top_at": "Γ", "conduction_bottom_at": "zone-boundary point k = (0, 0, 0.5)", "least_direct_gap_eV": 0.36, "least_direct_gap_at": "Γ", "band_gap_with_spin_orbit_eV": null}, "ground_state": {"method": "r²SCAN+rVV10", "program": "dft", "energy_above_hull_meV_per_atom": 57, "band_gap_eV": 0.12, "band_gap_with_spin_orbit_eV": 0.0, "magnetic_order": "antiferromagnetic"}, "notes_on_the_results": {"notes": ["The remaining notes are on the crystal's structure and ground state.", "Calculated moments can open a gap as narrow as this crystal's in one that is really a metal, as r²SCAN's do in TaSe₂, though a real gap may also be wider."]}, "run_times": {"this_property": ["HSE06 single point with band energies, 5 runs (7 atoms, 45 k-points, spin-polarised): from 35 s (bands at 6 k-points) to 50 s (bands at 11 k-points) on 16 vCPUs (AMD EPYC), summing to 3.6 min.", "PBEsol+U single point, 2 runs (7 atoms, 16 k-points, spin-polarised): 5 to 7 s each on 4 vCPUs (AMD EPYC).", "PBEsol+U search for the lowest filling of the orbitals (7 atoms, 16 k-points, spin-polarised, light settings): 7 s on 4 vCPUs (AMD EPYC).", "Together these used 59 vCPU-minutes."]}}